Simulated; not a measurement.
{"formula": "Sr2In2O5", "space_group": "Ima2", "property": "point defect", "of": {"defect": "La on Sr's site"}, "method": {"name": "r²SCAN supercell at one k-point, searched from several starting structures in PBEsol, corrected for its size, and set against HSE06's band edges", "program": "VASP 6.6.1, with our DFT code for the band edges and the permittivity, and pydefect 0.10.1 for the correction", "known_error": "Twenty donors' levels were 0.15 eV from measured ones on average, but the seven deeper than 0.1 eV were 0.4 off and the worst 1.4; formation energies were 0.5 eV off for Schottky and Frenkel pairs, nearly all in halides, and a like calculation of neutral oxygen vacancies was 0.8 eV off."}, "notes": ["Charges from +1 to −1 were calculated, in a supercell of 90 atoms whose images lie 12.2 Å apart. There, at one mean-value k-point, away from Γ, VASP relaxed eight defect structures with PBEsol, and then, with r²SCAN, the best at each charge that the defect held. A relaxation stops, often at its first step in the second functional, once it is predicted to gain under 4 meV more in the first or 8 meV in the second, and that gain is counted. One that runs out of steps may have up to 50 meV left. The size correction (after Kumagai and Oba) uses a static permittivity of 11.4 to 15.8 by axis.", "Only the nearest neighbours are listed, so longer bonds may be left out.", "The remaining notes are on the crystal's structure and ground state.", "The gap of an oxide of Zn, Cd, In or tetravalent Sn in r²SCAN is often half the real one."], "caution": "Some of these results are doubtful; see the notes after them.", "structure": {"cell": {"a": 15.862, "b": 6.066, "c": 5.837}, "sites": [["Sr", "8c", 0.107, 0.025, 0], ["In", "4a", 0, 0, 0.4866], ["In", "4b", 0.25, 0.5634, 0.028], ["O", "4b", 0.25, 0.6178, 0.3858], ["O", "8c", 0.0161, 0.7442, 0.2403], ["O", "8c", 0.1385, 0.0782, 0.4436]], "relaxed_in": "r²SCAN", "starting_structure": "a measured one from the Crystallography Open Database"}, "values": {"host_band_gap_eV": 2.3, "stable_charges": [1, 0], "transition_levels": [{"charges": "+1/0", "above_valence_band_eV": 2.28, "below_conduction_band_eV": 0.03, "kind": "shallow donor"}], "formation_energy_with_fermi_level_at_valence_band_top_eV": {"+1": -1.81, "0": 0.47}, "formation_energy_with_fermi_level_in_mid_gap_eV": -0.66, "growth_for_these_energies": {"favours_the_defect": "most", "chemical_potentials_from_elements_at_0_K_eV": {"La": -4.33, "Sr": -2.7}, "in_equilibrium_with": ["the phases into which the crystal would decompose, in its place", "elemental In", "solid SrIn₂O₄ from the Materials Project", "solid La₂O₃ from the Materials Project"]}}, "ground_state": {"method": "r²SCAN", "program": "our DFT code", "energy_above_hull_meV_per_atom": 46, "magnetic_order": "none"}, "notes_on_the_results": {"notes": ["Aligned by the mean electrostatic potential, HSE06's valence-band top lies 0.61 eV below r²SCAN's, and its conduction-band bottom 0.22 eV above r²SCAN's, whose gap is 1.47 eV with the supercell's settings. Unless it is said below, a deep level stays put while those edges move, so its depth changes by that edge's shift.", "The level (+1/0) is shallow: no deeper state of its electron was found by a search that began in PBEsol, and a hydrogen-like model with a calculated band mass of 0.33 free-electron masses binds it by roughly 0.027 eV.", "At a charge of +1, it has 7 O at 2.41 to 2.66 Å, where Sr had 7 O at 2.48 to 2.81 Å.", "These energies put the crystal 46 meV per atom above its competing phases of other formulas, so it is taken as level with them, which narrows the chemical potentials' range or fixes them.", "Where La has a partly filled d or f shell, its levels are less sure, since r²SCAN misplaces such a shell. At a charge of −1 the extra electrons spread widely from each of the search's usual starting structures that settled in PBEsol, whose conduction band lies too low. So four distorted starting structures were relaxed again at a k-point where that band lies 0.41 eV higher. None gave a settled structure with those electrons localised in the gap. A DX centre isn't ruled out.", "O₂ is taken as no richer than at 1000 K and 1 bar, and all else is at 0 K. With the Fermi level less than 1.81 eV above the valence-band top its energy is below zero, so it would form until it had pushed the Fermi level back."]}, "run_times": {"this_property": ["Our DFT code, r²SCAN single point (18 atoms, 32 k-points): 14 s on 4 vCPUs (Intel Xeon 6975P-C).", "Our DFT code, HSE06 single point (18 atoms, 64 k-points): 2.0 min on 16 vCPUs (AMD EPYC).", "Our DFT code, r²SCAN single point with band energies (18 atoms, 64 k-points, bands at 4 k-points): 25 s on 4 vCPUs (Intel Xeon).", "Our DFT code, r²SCAN DFPT Γ-point phonons, permittivity and Born charges with their ground state (18 atoms, 120 k-points, further k-points of its own for the field's response): 1.8 min on 16 vCPUs (AMD EPYC).", "pydefect, finite-size charge corrections, 7 runs: 2 to 3 s each on 4 vCPUs, summing to 15 s.", "Its runs, timed or not, include those on the perfect crystal, and any on an element, but not those behind its hull of competing phases."]}}